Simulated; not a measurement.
{"formula": "La3Ru4Sn13", "space_group": "Pm-3n", "property": "surface energy and work function", "of": {"face": "(1 0 0)", "terminations": ["2 Sn, with 2 Sn at 0.46 Å and LaRu4 at 0.94 Å beneath it as cut", "La2Sn5, with 2 Sn at 1.52 Å beneath it as cut"]}, "method": {"name": "r²SCAN on a slab", "program": "dft", "known_error": "In our r²SCAN tests, work functions were 0.2 eV too low on average and up to 0.7 (37 faces of 16 crystals), and five elements' mean surface energies within 21% of measurement; compounds' are untested."}, "notes": ["The surface stress is rough: in our test on one face of a metal, it went from 0.8 to 1.9 N/m with the mesh and the thickness.", "The cut breaks 14.5 La–Sn (3.43 to 3.50 Å), 10.3 Sn–Sn (3.04 to 3.37 Å), 4.1 La–Ru (3.48 Å) and 4.1 Ru–Sn (2.67 Å) bonds per nm², for the two new faces together.", "The slab's two sides differ, so its energy and stress are their means, and any pair of numbers is in the order of the terminations.", "The slab is bare and stoichiometric. A learned potential (PET-OMat) chose its cut and starting positions, from which r²SCAN relaxed it, with its middle held. A reconstruction may have been missed, and no other thickness was tried.", "The values leave out spin–orbit coupling."], "structure": {"cell": {"a": 9.832}, "sites": [["La", "6c", 0.25, 0, 0.5], ["Ru", "8e", 0.25, 0.25, 0.25], ["Sn", "2a", 0, 0, 0], ["Sn", "24k", 0, 0.1546, 0.2987]], "relaxed_in": "r²SCAN", "starting_structure": "a calculated one from the Materials Project", "slab": {"atoms": 80, "thickness_A": 19.7, "surface_cell": {"a": 9.83, "b": 9.83, "gamma": 90.0}}}, "values": {"mean_surface_energy_J_per_m2": 0.99, "work_function_eV": [4.26, 3.71], "mean_tensile_surface_stress_averaged_over_directions_N_per_m": 1.0, "outer_atoms_move_out_from_slab_middle_A": [{"Sn": -0.02}, {"La": -0.26, "Sn": {"least": 0.04, "greatest": 0.14}}]}, "ground_state": {"method": "r²SCAN", "program": "dft", "energy_above_hull_meV_per_atom": 0, "magnetic_order": "none"}, "notes_on_the_results": {"notes": ["Another cut of this face gives 1.02 J/m², as the mean of its two sides."]}, "run_times": {"this_property": ["The learned potential PET-OMat, first guess at the structure, which DFT may not use (40 atoms): 12 s on 4 vCPUs (AMD EPYC).", "The learned potential PET-OMat, screening and relaxations of candidate slabs, 4 runs: from 77 s (at most 112 atoms, 1 face) to 2.6 min (at most 112 atoms, 3 faces) on 16 vCPUs (AMD EPYC), summing to 8.2 min.", "r²SCAN relaxation in a fixed cell, 6 runs (80 atoms, cell with vacuum): from 3.0 min (16 k-points, 8 steps) to 9.4 min (16 k-points, 9 steps) on 16 vCPUs, summing to 29 min.", "r²SCAN single point, 9 runs: from 77 s (80 atoms, 16 k-points, cell with vacuum) to 6.1 min (80 atoms, 36 k-points, cell with vacuum) on 16 vCPUs, summing to 31 min.", "Together these used 18 vCPU-hours.", "These runs were for 6 cuts of its faces together."]}}